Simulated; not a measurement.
{"formula": "BP", "space_group": "F-43m", "property": "the elastic constants, and the bulk, shear and Young's moduli", "method": {"name": "small strains, starting from the crystal as relaxed in r²SCAN", "program": "VASP 6.6.1", "run_in": "r²SCAN", "as_run": ["VASP strained the relaxed crystal, in r²SCAN."], "in_general": "The cell is strained slightly along each independent direction, its atoms are relaxed, and the elastic constants are read from the stresses, in the ground state's own method and magnetic order. The moduli are Hill's means for a dense polycrystal at 0 K. They say how a perfect crystal gives at first, and nothing of when it yields or breaks. Our DFT code, VASP or ABINIT gives the forces and stresses, and our own scripts fit the constants to them. Outside our DFT code they also relax the atoms, and they correct VASP's stress for its cutoff."}, "notes": ["VASP strained the relaxed crystal, in r²SCAN."], "values": {"bulk_modulus_in_GPa": 169, "shear_modulus_in_GPa": 174, "Young's_modulus_in_GPa": 389}, "structure": {"cell": {"a": 4.535}, "sites": [["B", "4a", 0, 0, 0], ["P", "4c", 0.25, 0.25, 0.25]], "relaxed_in": "r²SCAN", "starting_structure": "a measured one from the Crystallography Open Database"}, "notes_on_the_results": {"notes": ["Elastic constants in GPa (atoms relaxed under strains of about 1%): C₁₁ = 361, C₁₂ = 72.5, C₄₄ = 198.", "A polycrystal, by Hill's mean: bulk modulus 169 GPa, shear modulus 174 GPa, Young's modulus 389 GPa, Poisson's ratio 0.12."]}, "run_times": {"this_calculation": ["The learned potential PET-OMat, finite-difference Hessian to precondition DFT's relaxation, 2 runs (2 atoms): 11 to 12 s each on 4 vCPUs (AMD EPYC).", "VASP, r²SCAN relaxation in a fixed cell for the elastic constants, 2 runs (2 atoms, 9×9×9 k-mesh): 17 s (2 steps) and 28 s (3 steps) on 4 vCPUs (AMD EPYC).", "Together these used 4.5 vCPU-minutes."]}}